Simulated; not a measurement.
{"formula": "RbAmSe2", "space_group": "R-3m", "property": "magnetic ground state among collinear orders", "method": {"name": "r²SCAN+rVV10", "program": "dft", "known_error": "On compounds of Ce, Yb and the actinides in our tests, it told rightly whether a magnet has a net moment or is an antiferromagnet in 29 of 41, and gave moments to 30 of 43 that have no magnetic order."}, "notes": ["The moments are spins alone, and a site's is that within a sphere whose radius is about 0.4 of its atom's shortest bond.", "The values with spin–orbit coupling rest on a further run, with no atom moved and the spins started along c. All the others leave it out.", "The polarisation is averaged over about 0.1 eV.", "Nearly all the compounds of Am from which the hull is built are copies of like elements' compounds, so a missing competing phase is likelier than usual.", "A partly filled 5f shell has several states in r²SCAN, and a calculation can end in one that is up to 0.1 eV per atom above the lowest, with another gap and another ranking of the magnetic orders. In our tests against measurement, r²SCAN bound trivalent americium too weakly, by about 0.8 eV for each Am atom, and tetravalent by 0.4. So it can make americium divalent where it really isn't.", "The moments on americium are the spins alone, without the orbital moment. In trivalent americium, the usual kind, the orbital moment cancels the spin, so americium may really have no moment.", "r²SCAN+rVV10 can give a metal moments that are too large, or that the real one lacks, and can choose the wrong order."], "caution": "Some of these results are doubtful; see the notes after them.", "values": {"magnetic_order": "ferromagnetic", "kind_of_order_is_decided_in_this_method": false, "net_moment_μB_per_formula_unit": 6.0, "magnetisation_T": 0.55, "site_moments_μB": {"Am": 6.01, "Se": -0.14}, "spin_polarisation_at_fermi_level_percent": 100, "whole_band_gap_of_the_insulating_spin_eV": 3.23, "with_spin_orbit": {"sizes_of_spin_moments_μB": {"Am": 5.8}, "net_spin_moment_μB_per_formula_unit": 5.85}, "without_it_on_the_same_k_points": {"sizes_of_spin_moments_μB": {"Am": 6.01}, "net_spin_moment_μB_per_formula_unit": 6.0}, "list_of_orders": [{"order": "parallel spins", "energy_meV_per_magnetic_atom": 0}, {"order": "spins opposed in none of the Am–Am pairs at 4.33 Å and all at 8.18 Å", "energy_meV_per_magnetic_atom": 1.0}, {"order": "spins opposed in 1/3 of the Am–Am pairs at 4.33 Å and 1/6 at 8.18 Å", "energy_meV_per_magnetic_atom": 44}, {"order": "spins opposed in 2/3 of the Am–Am pairs at 4.33 Å and 2/3 at 8.18 Å", "energy_meV_per_magnetic_atom": 63}]}, "structure": {"cell": {"a": 4.334, "c": 23.358}, "sites": [["Rb", "3a", 0, 0, 0], ["Am", "3b", 0, 0, 0.5], ["Se", "6c", 0, 0, 0.2324]], "relaxed_in": "r²SCAN+rVV10", "starting_structure": "a calculated one, made by putting other elements into a structure from the Materials Project or the Crystallography Open Database, with its cell estimated from like compounds, by learned potentials and a fit to DFT's volumes"}, "ground_state": {"method": "r²SCAN+rVV10", "program": "dft", "energy_above_hull_meV_per_atom": 0}, "notes_on_the_results": {"notes": ["By their coarse meshes of k-points, the list's energies can be several meV off.", "The magnetic order is undecided, since the lowest states are too close to rank with confidence. One of them has opposed spins and no net moment, and the values are for another.", "This is the lowest state found from nine collinear starts. The list's distances and energies, per Am, are from rougher runs with fewer k-points, on the structure relaxed from parallel spins. With the full k-points, and relaxed only where that promised a gain, the best other state lies 0.4 meV per Am higher. The list leaves out further states, from +63 up.", "It is a half-metal, with its gap in the minority spin. r²SCAN puts the filled 5f levels of americium too high and the empty ones too low, which can close a gap, and then makes its magnetic order and spin polarisation unreliable."]}}